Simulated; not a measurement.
{"formula": "Sc2(CN2)3", "space_group": "R-3c", "property": "point defect", "of": {"defect": "O on N's site"}, "method": {"name": "DD-RSH-CAM supercell at one k-point, with the atoms held where r²SCAN left them after a search in PBEsol, and corrected for its size", "program": "VASP 6.6.1, with our DFT code for the band gap and the permittivities, and pydefect 0.10.1 for the correction", "known_error": "Seventeen donors' levels were 0.19 eV from measured ones on average, but the six deeper than 0.1 eV were 0.4 off and the worst 1.7."}, "notes": ["Charges from +1 to −1 were calculated, in a supercell of 66 atoms whose images lie 10.2 Å apart. There, at one mean-value k-point, away from Γ, VASP relaxed eleven defect structures with PBEsol, and then, with r²SCAN, the best at each charge that the defect held. A relaxation stops, often at its first step in the second functional, once it is predicted to gain under 4 meV more in the first or 8 meV in the second, and that gain is counted. One that runs out of steps may have up to 50 meV left. The size correction (after Kumagai and Oba) uses a static permittivity of 7.6 to 18.4 by axis.", "Only the nearest neighbours are listed, so longer bonds may be left out.", "The remaining notes are on the crystal's structure and ground state.", "The gap in r²SCAN is typically 20 to 30% too narrow, by our tests."], "caution": "Some of these results are doubtful; see the notes after them.", "structure": {"cell": {"a": 5.958, "c": 28.96}, "sites": [["Sc", "12c", 0, 0, 0.1649], ["C", "18e", 0.3026, 0, 0.25], ["N", "36f", 0.0011, 0.4021, 0.957]], "relaxed_in": "r²SCAN", "starting_structure": "a calculated one from the Materials Project"}, "values": {"host_band_gap_eV": 5.98, "stable_charges": [1, -1], "transition_levels": [{"charges": "+1/-1", "above_valence_band_eV": 4.04, "below_conduction_band_eV": 1.94}]}, "ground_state": {"method": "r²SCAN", "program": "our DFT code", "energy_above_hull_meV_per_atom": 0, "magnetic_order": "none"}, "notes_on_the_results": {"notes": ["VASP then ran DD-RSH-CAM on three of the defect's structures and on the perfect cell, with the atoms held. Those are the states that were stable in r²SCAN or might become so, and the hybrid hasn't tested any other charge. The valence-band top is the perfect cell's highest level, moved by r²SCAN's step from its k-point to the true top, and the gap of 6.0 eV is DD-RSH-CAM's by our DFT code. DD-RSH-CAM's share of exact exchange falls from 100% at short range to 23% at long range, which is the inverse of the crystal's electronic permittivity, and is half way between at 0.4 Å.", "As the Fermi level rises through the gap, the defect's charge goes from +1 to −1. (+1/−1) lies 4.04 eV above the valence-band top and 1.94 eV below the conduction-band bottom. It takes more than one electron at once (negative U), and there the charge 0 lies 0.24 eV higher.", "Counting from the valence-band top, the study from r²SCAN's energies, in HSE06's gap of 4.7 eV, has (+1/−1) at 3.14 eV. That puts (+1/−1) 1.52 eV below HSE06's conduction-band bottom.", "At a charge of +1, it has 1 C at 1.21 Å, where N had 1 C at 1.22 Å. At a charge of −1, it has 2 Sc at 1.89 Å, where N had 1 C at 1.22 Å (of which 1 C is now 2.56 Å away), and lies 0.4 Å off the site, and one C atom has moved 1.3 Å away from the defect's site.", "At a charge of +1, DD-RSH-CAM leaves a force of 1.1 eV/Å, net of any in the perfect cell, on an atom, so that state might gain up to some tenths of an eV by relaxing."]}, "run_times": {"this_property": ["Our DFT code, r²SCAN DFPT permittivity and Born charges with their ground state (22 atoms, 32 k-points, further k-points of its own for the field's response): 14 s on 16 vCPUs (AMD EPYC).", "Our DFT code, RPA@r²SCAN dielectric matrix at one q-point with its ground state (22 atoms, 4 k-points, 1,238 empty bands, 150 eV screening cutoff): 23 s on 16 vCPUs (AMD EPYC).", "Our DFT code, DD-RSH-CAM single point (22 atoms, 25 k-points): 26 s on 16 vCPUs (AMD EPYC).", "Our DFT code, DD-RSH-CAM's screened stand-in single point with band energies (22 atoms, 25 k-points, bands at 6 k-points): 1.9 min on 16 vCPUs (AMD EPYC).", "Our DFT code, r²SCAN single point (22 atoms, 32 k-points): 6 s on 4 vCPUs (AMD EPYC 9R45).", "Our DFT code, HSE06 single point with band energies (22 atoms, 25 k-points, bands at 6 k-points): 93 s on 16 vCPUs (AMD EPYC).", "Our DFT code, r²SCAN single point with band energies (22 atoms, 64 k-points, bands at 4 k-points): 9 s on 4 vCPUs (AMD EPYC).", "Our DFT code, r²SCAN DFPT Γ-point phonons, permittivity and Born charges with their ground state (22 atoms, 32 k-points, further k-points of its own for the field's response): 82 s on 4 vCPUs (Intel Xeon 6975P-C).", "pydefect, finite-size charge corrections, 12 runs: 2 to 4 s each on 4 vCPUs (AMD EPYC), summing to 31 s.", "Its runs, timed or not, include those on the perfect crystal, and the semilocal search for the defect's structures."]}}